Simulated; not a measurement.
{"step": "H2* → 2 H*", "covered_by": "Al*, 24 in the cell, or 17.1 a nm²", "face": "Al₃Ti(110)", "about": "Part of a network of reactions for the thermal atomic layer deposition of Al3Ti on itself. The slab was cut from the crystal at rev-vdW-DF2's lattice (a = 3.833, c = 8.610 Å), and is 8.1 Å thick, with its lowest 57% of atoms held and Al outermost. In rev-vdW-DF2 it had the lowest surface energy of 23 endings of 9 low-index faces that aren't polar, each in its smallest cell, at chemical potentials midway between those of the film's equilibria with its two neighbouring solids. In rev-vdW-DF2's tests of this slab with Cl, CO and an adatom, a finer k-mesh than the energies' moved an energy of adsorption by up to 0.03 eV (1.9%), a wider cell (where the site was the same) by 0.007 eV (0.5%), and more held layers by 0.07 eV (4.5%), where the percentages are of those energies' mean size.", "method": "Plane-wave PAW DFT in our DFT code. rev-vdW-DF2 made the structures and vibrations, from starts that learned potentials proposed, and r²SCAN+rVV10, optB88-vdW and RPBE are single points on those structures. optB88-vdW is close kin to rev-vdW-DF2, so their agreement shows little. RPBE has no dispersion, so it binds large fragments too weakly, to the slab and to each other. A star marks what is adsorbed. Energies are electronic, with no zero-point energy unless they say so. PET-MAD ran with D3 dispersion. The slab is Al66Ti18, with its lowest 48 atoms held, in a cell of 1.40 nm² by 27.5 Å, with a dipole correction. Its k-mesh is 2×2 shifted for structures and 3×3 shifted for energies, which are extrapolated from a Gaussian smearing of 0.2 eV. Each energy had a search for lower electronic states. rev-vdW-DF2's also tested for a magnet, and the other methods have spin only where it found one. In a bond or a structure the slab's atoms are marked (s) and the layer's (l), and z is from the slab's highest atom under the layer alone. Atoms count as bonded within 1.22 times the sum of their covalent radii plus 0.1 Å, and hollows of different stacking aren't told apart. Wavenumbers are with the slab held still, so by the reduced mass the stretch of a bond to one of its atoms is too low, by up to about half where that atom is much the lighter. The layer is held still too, so the stretch of a heavy atom's bond to one of its light atoms can be several times too low. The layer serves as the surface. Its atoms stay near their places in the lowest arrangement found in which all touch the slab, and none of the slab's moves by over about 1.8 Å. Each energy is taken against that layer alone. Whatever the equation names is added to the whole layer. Whether such a layer would form, or last at a process's temperature, isn't tested here. Each reactant and product is at its lowest found, in a cell of its own with the whole layer. But H2* was sought by landing the free molecule, so a lower form may lie behind a barrier. A path may pass through such a form, and the values still count from the given one.", "the_layer_alone_in_rev-vdW-DF2": {"copies_by_their_bonds": {"Al to 1 Al": 12, "Al to 5 Al": 6, "Al to 4 Al and 1 Ti": 6}, "contacts_of_bonding_length_between_copies": {"Al–Al": 72}}, "search": "The learned potential PET-MAD began 18 scans and 40 guesses with the bonds half made, and refined the lowest. DFT tried 2 of its lowest paths, and a lower one may exist. Moves between sites are taken to be faster than the step.", "known_errors": ["Against 15 barriers of small molecules on Ru, Rh, Ir and NiAl, derived from measurements (three are those of functionals that match molecular beams, one of them RPBE), the mean absolute error was 0.41 eV (46% of the mean size) in rev-vdW-DF2, 0.50 (55%) in r²SCAN+rVV10, 0.35 (39%) in optB88-vdW and 0.16 (18%) in RPBE. On average rev-vdW-DF2 put the 7 from the gas 0.56 eV (77%) too low, the 5 splittings on the surface 0.29 eV (31%) too low and the 3 recombinations 0.28 eV (22%) too high. In rev-vdW-DF2, 29 differences between them of over 0.2 eV (0.87 on average) were 58% off, and 86% had the right sign. So rev-vdW-DF2 missed our pass mark (0.2 eV and 25%, with differences under 50% off and 85% right in sign). RPBE met it. Trends between faces are barely tested. No measured case had a halogen, a precursor or a large ligand, or was on Mo or a silicide.", "That check is of clean faces. Among spectators only two values were checked, water's binding among O on Ru and CO's barrier to burning among O on Rh (with 0.44 of a layer, against the measured 0.5), and the mean absolute error was 0.18 eV (20% of the mean size) in rev-vdW-DF2, 0.33 (37%) in r²SCAN+rVV10, 0.18 (21%) in optB88-vdW and 0.27 (30%) in RPBE. These are too few for a pass.", "A lower arrangement may exist. A fragment that is no step's reactant has seldom had such a start.", "Of 161 random states and tops on covered faces, a search twice as long from another seed found one lower by over 0.1 eV for 29 (18%), by 1.12 eV at most, and only a higher one for 25. It found one for 1 of the 2 that had none.", "In 14 random cases with no spin in the narrower cells, VASP's r²SCAN+rVV10 gave the saddles' heights over their two ends within 0.008 eV of this program's on average (1.0% of their mean size), and 0.04 eV at worst."], "outcome": "The top is a saddle that was converged on DFT's forces, with a negative curvature along its mode. DFT relaxations from its two sides gave the structures before and after it. Those could stop at 0.05 eV/Å, so either may be a shelf and no true minimum.", "top_above_the_reactants_eV": {"covered": {"rev-vdW-DF2": 1.0, "r²SCAN+rVV10": 1.06, "optB88-vdW": 1.01, "RPBE": 1.16, "range": "0.16 eV, 15% of their mean size (0.06 eV without RPBE)"}, "clean": {"rev-vdW-DF2": 0.45, "r²SCAN+rVV10": 0.46, "optB88-vdW": 0.47, "RPBE": 0.55}}, "top_above_the_free_molecule_eV": {"covered": {"rev-vdW-DF2": 0.95, "r²SCAN+rVV10": 1.02, "optB88-vdW": 0.95, "RPBE": 1.17, "range": "0.22 eV, 22% of their mean size (0.07 eV without RPBE)", "signs": "agree"}, "clean": {"rev-vdW-DF2": 0.4, "r²SCAN+rVV10": 0.41, "optB88-vdW": 0.41, "RPBE": 0.56}}, "top_above_the_products_eV": {"covered": {"rev-vdW-DF2": 0.85, "r²SCAN+rVV10": 1.07, "optB88-vdW": 0.85, "RPBE": 0.84, "range": "0.23 eV, 25% of their mean size (0.22 eV without RPBE)"}, "clean": {"rev-vdW-DF2": 0.7, "r²SCAN+rVV10": 0.78, "optB88-vdW": 0.68, "RPBE": 0.54}}, "reaction_energy_eV": {"covered": {"rev-vdW-DF2": 0.15, "r²SCAN+rVV10": -0.02, "optB88-vdW": 0.15, "RPBE": 0.32, "range": "0.34 eV, 213% of their mean size (0.17 eV without RPBE)", "signs": "too near zero to tell"}, "clean": {"rev-vdW-DF2": -0.25, "r²SCAN+rVV10": -0.32, "optB88-vdW": -0.21, "RPBE": 0.02}}, "rise_of_the_top_from_the_clean_face_eV": {"rev-vdW-DF2": 0.55, "r²SCAN+rVV10": 0.62, "optB88-vdW": 0.55, "RPBE": 0.6, "range": "0.07 eV, 12% of their mean size (0.07 eV without RPBE)", "signs": "agree"}, "rates": {"about": "By transition-state theory, at kT/h over the highest in free energy of the top and the two sides, with no tunnelling, diffusion or count of equivalent paths. Where two fragments meet, a constant is per site, and is to be multiplied by both coverages. The adsorbate's atoms vibrate harmonically on a rigid slab, with imaginary modes and those under 50 cm⁻¹ raised to that, which understates the entropy of what is loosely bound. They leave out the layer's own vibrations and the entropy of its arrangements.", "°C": [200, 300, 400], "forward": {"rev-vdW-DF2_zero_point_change_to_the_top_eV": -0.08, "rev-vdW-DF2_prefactor_over_the_top_at_300_°C_per_s": "1.3e+10", "log10_rate_constant_per_s": {"rev-vdW-DF2": [0.4, 2.0, 3.1], "r²SCAN+rVV10": [-0.2, 1.5, 2.7], "optB88-vdW": [0.3, 1.9, 3.1], "RPBE": [-1.3, 0.6, 1.9], "range": [1.7, 1.4, 1.2], "range_without_RPBE": [0.6, 0.5, 0.4]}}, "backward": {"rev-vdW-DF2_zero_point_change_to_the_top_eV": -0.08, "rev-vdW-DF2_prefactor_over_the_top_at_300_°C_per_s": "1.6e+13", "log10_rate_constant_per_s": {"rev-vdW-DF2": [4.9, 6.4, 7.5], "r²SCAN+rVV10": [2.5, 4.5, 5.8], "optB88-vdW": [4.9, 6.4, 7.5], "RPBE": [5.0, 6.5, 7.6], "range": [2.5, 2.0, 1.8], "range_without_RPBE": [2.4, 1.9, 1.7]}}, "from_the_gas": {"about": "Of an ideal gas that is trapped at every collision, and then either leaves or takes this step, on 15 sites a nm².", "collisions_per_site_and_s_at_10_Pa": [57000.0, 52000.0, 48000.0], "log10_chance_per_collision": {"rev-vdW-DF2": [-10.9, -9.2, -8.0], "r²SCAN+rVV10": [-11.6, -9.8, -8.5], "optB88-vdW": [-10.9, -9.2, -8.0], "RPBE": [-13.2, -11.1, -9.6], "range": [2.3, 1.9, 1.6], "range_without_RPBE": [0.7, 0.6, 0.5]}}}, "in_rev-vdW-DF2": {"apart": {"H2*": "no bond to the slab", "H*": "H to 2 Al"}, "along_the_path": {"before": {"eV_against_the_top_on_the_structures_mesh": -0.98, "parting_H1–H2_Å": 0.75, "bonded": "no bond to the slab"}, "top": {"eV_against_the_top_on_the_structures_mesh": 0.0, "parting_H1–H2_Å": 1.32, "bonded": "H to 1 Al (×2)"}, "after": {"eV_against_the_top_on_the_structures_mesh": -0.68, "parting_H1–H2_Å": 4.15, "bonded": "H to 2 Al; H to 1 Al"}}, "at_the_top": {"bonds_to_the_slab_Å": {"H1–Al(l)": [1.74], "H2–Al(l)": [1.74]}, "bader_charge_e": -0.97, "bader_charges_e": {"H1": -0.49, "H2": -0.49}, "work_function_eV": {"the_layer_alone": 4.32, "with_it": 4.37}, "wavenumbers_cm-1": "1084i 297 431 554 858 1364", "structure_Å": "H1 0.00 0.00 4.06; H2 0.01 1.32 4.07; Al(l) 0.32 -1.30 2.95; Al(l) 0.32 2.63 2.97"}}, "notes": ["On the clean face, the reactants are still whole on both sides of the saddle, so it only changes how they're bound. ", "The two faces' tops are bound in unlike ways, so their difference includes a change of path."], "run_times": ["a search for a fragment's layers with the learned potential PET-MAD (114 atoms): 1,811 s on 16 vCPUs (AMD EPYC).", "anneals by molecular dynamics, and relaxations with a learned potential, and not DFT (108 atoms): 63 s on one shared H100.", "relaxations with a learned potential, and not DFT (108 atoms): 2 s on one shared H100.", "rev-vdW-DF2 relaxation of a slab in our DFT code, 4 runs (108 atoms): 38 to 128 s each on 16 vCPUs (AMD EPYC).", "rev-vdW-DF2 single point on a slab in our DFT code, with a search for lower electronic states, 4 runs (108 to 110 atoms): 50 to 448 s each on 16 vCPUs (AMD EPYC, Intel Xeon).", "a search for a fragment's poses with the learned potential PET-MAD (110 atoms): 171 s on 16 vCPUs (AMD EPYC).", "a search for a step's saddles with the learned potential PET-MAD (110 atoms): 1,560 s on 16 vCPUs (Intel Xeon).", "rev-vdW-DF2 search for a saddle and its ends in our DFT code, with the learned potential PET-MAD choosing the steps (110 atoms): 553 s on 16 vCPUs (AMD EPYC).", "r²SCAN+rVV10 single point on a slab in our DFT code, with a search for lower electronic states, 2 runs (108 to 110 atoms): 112 to 400 s each on 16 vCPUs (AMD EPYC, Intel Xeon).", "optB88-vdW single point on a slab in our DFT code, with a search for lower electronic states, 2 runs (108 to 110 atoms): 37 to 67 s each on 16 vCPUs (AMD EPYC, Intel Xeon).", "RPBE single point on a slab in our DFT code, with a search for lower electronic states, 2 runs (108 to 110 atoms): 28 to 59 s each on 16 vCPUs (AMD EPYC, Intel Xeon).", "rev-vdW-DF2 force constants of an adsorbate by finite differences in our DFT code (110 atoms): 267 s on 16 vCPUs (AMD EPYC)."]}